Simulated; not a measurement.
{"formula": "Y4Ni3Au", "space_group": "Pmm2", "property": "Bader charges", "method": {"name": "r²SCAN, with Bader's analysis of the density", "program": "our DFT code", "known_error": "In our tests on over 100 crystals, our DFT code's and VASP's mean charges of an element differed by 0.01 e in the median, and by about 0.3 e at most, in perchlorates, where our DFT code's match a calculation with all the electrons."}, "notes": ["Sites are numbered by element in the order of the structure's list, and are given only where an element's atoms differ by 0.05 e or more.", "A Bader charge is not an oxidation state: in a salt it's usually smaller, and in an alloy it also counts how the atoms share the space.", "Our own script averages the atoms' charges, and gives any maximum of the density on a bond between two like atoms of a non-metal or metalloid to those atoms.", "Electrons between the atoms, as in an electride, count as an atom's unless the density has a maximum there.", "The values leave out spin–orbit coupling."], "structure": {"cell": {"a": 3.783, "b": 4.343, "c": 10.244}, "sites": [["Y", "1a", 0, 0, 0], ["Y", "1b", 0, 0.5, 0.2945], ["Y", "1c", 0.5, 0, 0.5067], ["Y", "1d", 0.5, 0.5, 0.7728], ["Ni", "1a", 0, 0, 0.7115], ["Ni", "1b", 0, 0.5, 0.5747], ["Ni", "1c", 0.5, 0, 0.2257], ["Au", "1d", 0.5, 0.5, 0.0683]], "relaxed_in": "r²SCAN", "starting_structure": "a calculated one from the Alexandria database"}, "values": {"mean_charges_e": {"Y": 1.55, "Ni": -1.45, "Au": -1.82}, "charges_of_unlike_sites_e": {"Y1": 1.63, "Y2": 1.54, "Y3": 1.49, "Y4": 1.54, "Ni1": -1.51, "Ni2": -1.51, "Ni3": -1.34}, "mean_basin_volumes_Å3": {"Y": 16.7, "Ni": 23.8, "Au": 29.9}}, "ground_state": {"method": "r²SCAN", "program": "our DFT code", "energy_above_hull_meV_per_atom": 19, "magnetic_order": "none"}, "run_times": {"this_property": ["Our DFT code, r²SCAN single point with Bader charges (8 atoms, 528 k-points): 62 s on 4 vCPUs (AMD EPYC)."]}}